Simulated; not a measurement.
{"formula": "Ag4CuPd3O8", "space_group": "C2/m", "property": "relaxed structure and formation energy", "method": {"name": "r²SCAN", "program": "dft", "known_error": "On oxides and halides in our tests, it missed measured formation enthalpies by 0.07 eV per atom and volumes by 1% on average. Its competing phases and elements may have used any of our builds. Put on one zero, their energies agreed within 0.13 meV per atom in nine of ten, but about one magnetic run in fifty ended in another state."}, "notes": ["A learned potential took the relaxation's first steps, and DFT finished it. No distortion of lower symmetry was looked for, except any that an order of spins or orbitals brings, so the crystal may be unstable against one.", "The hull is built from a list of measured and predicted phases of these elements, in the same method. Most of those were relaxed by a learned potential and then loosely by DFT, which in a few left the potential's cell as it was.", "In our tests the cohesive energies of 22 transition metals missed by 0.4 eV per atom on average, and a compound carries its elements' errors in proportion.", "The states at the Fermi level are averaged over about 0.1 eV.", "A label such as Ag1 counts that element's sites, in the structure's order.", "Our list of phases has no other structure of this formula, so none was compared.", "r²SCAN binds monovalent Cu in oxides too weakly against divalent Cu and the metal, by about 0.1 eV for each Cu atom in our test against measurement. So it makes Cu₂O unstable against CuO and Cu, though the real one is stable.", "Without a U, r²SCAN can turn an insulating oxide or halide with moments into a metal.", "r²SCAN can give a metal moments that are too large, or that the real one lacks, and can choose the wrong order."], "caution": "Some of these results are doubtful; see the notes after them.", "values": {"formation_energy_eV_per_atom": -0.384, "energy_above_hull_meV_per_atom": 71, "cohesive_energy_eV_per_atom": 3.53, "band_gap_eV": 0.0, "states_at_fermi_level_per_eV_per_atom": 0.4, "unenhanced_sommerfeld_coefficient_mJ_per_K2_per_mol_of_atoms": 0.95, "density_g_per_cm3": 7.49, "volume_Å3_per_atom": 13.05, "magnetic_order": "ferromagnetic", "kind_of_order_is_decided_in_this_method": false, "net_moment_μB_per_formula_unit": 0.47, "dimensions_of_bonding": 3, "is_polar": false, "nearest_neighbours_Å": {"Cu–O": 1.89, "Pd–O": 1.98, "Ag–O": 2.0}, "neighbours": {"Ag1 and Ag2": "2 O at 2.00 to 2.17 Å (180° apart) and 2 Ag at 2.98 Å", "Ag3": "4 O (2 at 2.16 and 2 at 2.46 Å, the nearest two 180° apart) and 2 Ag at 2.98 Å [AgO₄, flat, with angles of 70, 110 and 180°]", "Cu": "6 O (4 at 1.89 and 2 at 2.47 Å)", "Pd1": "6 O (4 at 2.02 and 2 at 2.07 Å) [PdO₆ octahedron, angles 78 to 102°]", "Pd2": "4 O (2 at 1.98 and 2 at 1.99 Å) and 2 Pd at 2.98 Å [PdO₄ square, angles 83 to 97°]", "O1": "2 Pd at 1.98 Å, 1 Ag at 2.00 Å and 1 Cu at 2.47 Å", "O2": "1 Pd at 2.07 Å and 3 Ag (2 at 2.16 and 1 at 2.17 Å)", "O3": "1 Cu at 1.89 Å, 2 Pd at 1.99 and 2.02 Å and 1 Ag at 2.46 Å"}, "shortest_distances_of_other_pairs_Å": {"Cu–Pd": 2.98, "Ag–Cu": 3.43, "Ag–Pd": 3.43}, "lowest_mixture_of_other_formulas": [{"formula": "AgPdO2", "space_group": "P2/m", "share_of_atoms": 0.75, "formation_energy_eV_per_atom": -0.437, "structure_is_from": "the Materials Project"}, {"formula": "AgCuO2", "space_group": "P6_3/mmc", "share_of_atoms": 0.25, "formation_energy_eV_per_atom": -0.511}], "energy_above_that_mixture_meV_per_atom": 71}, "structure": {"cell": {"a": 11.397, "b": 5.955, "c": 8.11, "beta": 130.62}, "sites": [["Ag", "2a", 0, 0, 0], ["Ag", "2b", 0, 0.5, 0], ["Ag", "4e", 0.25, 0.25, 0], ["Cu", "2c", 0, 0, 0.5], ["Pd", "2d", 0, 0.5, 0.5], ["Pd", "4f", 0.25, 0.25, 0.5], ["O", "4i", 0.1072, 0, 0.3162], ["O", "4i", 0.4293, 0, 0.1919], ["O", "8j", 0.146, 0.2352, 0.6232]], "relaxed_in": "r²SCAN", "before_relaxation": {"source": "a calculated one from the Alexandria database", "space_group": "C2/m", "cell": {"a": 11.652, "b": 6.155, "c": 7.976, "beta": 128.99}, "sites": [["Ag", "2a", 0, 0, 0], ["Ag", "2b", 0, 0.5, 0], ["Ag", "4e", 0.25, 0.25, 0], ["Cu", "2c", 0, 0, 0.5], ["Pd", "2d", 0, 0.5, 0.5], ["Pd", "4f", 0.25, 0.25, 0.5], ["O", "4i", 0.1181, 0, 0.3232], ["O", "4i", 0.419, 0, 0.1778], ["O", "8j", 0.141, 0.2364, 0.6203]]}}, "notes_on_the_results": {"notes": ["Through its 2 O, Ag1 shares corners with 2 Cu and 4 Pd. Through its 2 O, Ag2 shares corners with 4 Ag (Ag–O–Ag 96°) and 2 Pd. Through its 4 O, Ag3 shares edges with 2 Pd, and corners with 4 Ag (Ag–O–Ag 87 to 96°), 2 Cu and 2 Pd. Through its 6 O, Cu shares edges with 6 Pd, and corners with 6 Ag. Through its 6 O, Pd1 shares edges with 4 Ag and 2 Cu, and corners with 2 Ag and 4 Pd (Pd–O–Pd 107°). Through its 4 O, Pd2 shares edges with 2 Cu, and corners with 4 Ag and 4 Pd (Pd–O–Pd 97 to 107°).", "The formation energy is relative to fcc Ag, fcc Cu, fcc Pd (ferromagnetic in r²SCAN, unlike the real metal; the moments lower that metal by about 10 meV per Pd atom) and O₂ molecules.", "The AgCuO₂ in the mixture lies 28 meV per atom below a measured form, which is in space group C2/m (COD 1509290).", "The magnetic order is undecided, since the lowest states are too close to rank with confidence."]}, "run_times": {"relaxation_and_ground_state": ["The learned potential PET-MAD, first guess at the structure, which DFT may not use (16 atoms): 18 s on 4 vCPUs (AMD EPYC).", "r²SCAN single point, 2 runs (16 atoms): 19 s (45 k-points, spin-polarised) and 21 s (144 k-points, light settings) on 4 vCPUs (Intel Xeon).", "r²SCAN single point, 12 runs (16 atoms): from 8 s to 41 s (both of those: 144 k-points, spin-polarised, light settings) on 16 vCPUs, summing to 2.8 min.", "r²SCAN relaxation, 2 runs (16 atoms, 180 k-points, spin-polarised): 29 s (9 steps) and 40 s (8 steps) on 16 vCPUs (AMD EPYC).", "r²SCAN single point with band energies, 2 runs (16 atoms, 486 k-points, spin-polarised): 32 s (bands at 55 k-points) and 34 s (bands at 300 k-points) on 16 vCPUs (AMD EPYC).", "Together these used 85 vCPU-minutes."]}}